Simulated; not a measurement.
{"formula": "Sn2GeTe3", "space_group": "P-3m1", "property": "orbital make-up of the electronic states", "method": {"name": "r²SCAN+rVV10, with Löwdin's projections of the states", "program": "our DFT code", "known_error": "In our tests on 61 crystals, our DFT code and VASP agreed within 0.05 eV on a centre and 1 point on a share nine times in ten, but another choice of orbitals often changes a share by 10 to 60% of itself, and typically moves a centre by 0.1 eV, or by 0.3 for an early metal's d and 0.7 for a metal's p."}, "notes": ["Our DFT code projects the states on free atoms' orbitals, made orthogonal by Löwdin's method, and our own script averages over energy, so counts and shares are approximate.", "A shell's centre is the mean energy of the middle 80% of its filled states, over all its element's atoms, and its marks are the means around their 10% and 90% points. Its count includes its share of the bonds, so a formally empty shell has one too.", "Energies are from the valence-band top, and states are counted down to −17 eV. A shell may have gaps between its marks, so its centre is a mean and needn't be a level. Weight in a distant band can pull a mark far out, and the centre too.", "The shares of the highest filled and the lowest empty state are means over any states that are degenerate with them. Those within 0.3 eV can differ, since a flatter band nearby can outweigh that state.", "The rest of the states lies in shells that aren't named, such as most elements' outer s, or in no orbital, as between the atoms.", "These states are calculated without spin–orbit coupling, which would split Sn 5p and Te 5p, and could mix or swap the make-up of the band edges.", "The remaining notes are on the crystal's structure and ground state.", "The ground state's two gaps alone don't show whether spin–orbit coupling has inverted the bands."], "caution": "Some of these results are doubtful; see the notes after them.", "values": {"filled_shells": {"Sn 5s": {"electrons_per_atom": 1.9, "centre_eV": -6.74, "lower_mark_eV": -10.0, "upper_mark_eV": -1.4}, "Sn 5p": {"electrons_per_atom": 2.0, "centre_eV": null, "lower_mark_eV": null, "upper_mark_eV": -1.7}, "Ge 4s": {"electrons_per_atom": 1.9, "centre_eV": -7.95, "lower_mark_eV": -11.2, "upper_mark_eV": -2.0}, "Ge 4p": {"electrons_per_atom": 2.1, "centre_eV": null, "lower_mark_eV": null, "upper_mark_eV": -1.7}, "Te 5s": {"electrons_per_atom": 1.8, "centre_eV": -11.89, "lower_mark_eV": -13.0, "upper_mark_eV": -7.6}, "Te 5p": {"electrons_per_atom": 4.2, "centre_eV": -3.46, "lower_mark_eV": -7.2, "upper_mark_eV": -1.4}}, "shares_within_0.3_eV_of_the_valence_band_top_percent": {"Te 5p": 44, "Sn 5s": 22, "Sn 5p": 12, "Ge 4p": 10, "Te 5s": 5, "Ge 4s": 5, "the rest": 3}, "shares_within_0.3_eV_of_the_conduction_band_bottom_percent": {"Sn 5p": 55, "Ge 4p": 30, "Te 5s": 7, "Te 5p": 5, "the rest": 4}, "shares_of_the_highest_filled_state_percent": {"Te 5p": 57, "Sn 5s": 30, "Ge 4s": 7, "Sn 5p": 2, "Te 5s": 1, "the rest": 3}, "shares_of_the_lowest_empty_state_percent": {"Sn 5p": 62, "Ge 4p": 26, "Te 5s": 8, "the rest": 3}}, "structure": {"cell": {"a": 4.376, "c": 10.744}, "sites": [["Sn", "2d", "1/3", "2/3", 0.3258], ["Ge", "1a", 0, 0, 0], ["Te", "1b", 0, 0, 0.5], ["Te", "2d", "1/3", "2/3", 0.8475]], "relaxed_in": "r²SCAN+rVV10", "starting_structure": "a calculated one from the Materials Project"}, "ground_state": {"method": "r²SCAN+rVV10", "program": "our DFT code", "energy_above_hull_meV_per_atom": 21, "magnetic_order": "none"}, "notes_on_the_results": {"notes": ["Part of Sn 5p lies far down, among the s bands, which pull its lower mark down to −11.4 eV, and can pull its centre too, which comes out at −4.37 eV, so neither is given as a value.", "Part of Ge 4p lies far down, among the s bands, which pull its lower mark down to −10.8 eV, and can pull its centre too, which comes out at −4.31 eV, so neither is given as a value.", "At the valence-band top the band is so light that few k-points lie near it, so the shares within 0.3 eV of it may be off by 10 points.", "The remaining notes are on the crystal's structure and ground state.", "Learned potentials relaxed some other structures of this formula and put them higher, and DFT didn't calculate them, so one may still be lower.", "In r²SCAN+rVV10, a gap as narrow as this crystal's is often half the real one, or less."]}, "run_times": {"this_property": ["Our DFT code, r²SCAN+rVV10 single point with density of states (6 atoms, 192 k-points, 1,350-point k-mesh for the density of states): 11 s on 16 vCPUs (AMD EPYC)."]}}